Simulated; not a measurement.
{"formula": "C8H12Br2O", "space_group": "P-1", "property": "orbital make-up of the electronic states", "method": {"name": "r²SCAN+rVV10, with Löwdin's projections of the states", "program": "our DFT code", "known_error": "In our tests on 61 crystals, our DFT code and VASP agreed within 0.05 eV on a centre and 1 point on a share nine times in ten, but another choice of orbitals often changes a share by 10 to 60% of itself, and typically moves a centre by 0.1 eV, or by 0.3 for an early metal's d and 0.7 for a metal's p."}, "notes": ["Our DFT code projects the states on free atoms' orbitals, made orthogonal by Löwdin's method, and our own script averages over energy, so counts and shares are approximate.", "A shell's centre is the mean energy of the middle 80% of its filled states, over all its element's atoms, and its marks are the means around their 10% and 90% points. Its count includes its share of the bonds, so a formally empty shell has one too.", "What a shell has below the lowest energy that is counted, as in the 2s bands of N, O and F, is left out, so its count can be short.", "Energies are from the valence-band top, and states are counted down to −12 eV. A shell may have gaps between its marks, so its centre is a mean and needn't be a level. Weight in a distant band can pull a mark far out, and the centre too.", "The shares of the highest filled and the lowest empty state are means over any states that are degenerate with them. Those within 0.3 eV can differ, since a flatter band nearby can outweigh that state.", "The rest of the states lies in shells that aren't named, such as most elements' outer s, or in no orbital, as between the atoms.", "These states are calculated without spin–orbit coupling, which would split Br 4p.", "The remaining notes are on the crystal's structure and ground state.", "In a crystal of molecules, the gap in r²SCAN+rVV10 was typically 35 to 45% narrower than by G₀W₀ in our tests."], "structure": {"cell": {"a": 7.489, "b": 7.595, "c": 8.355, "alpha": 111.75, "beta": 100.22, "gamma": 89.91}, "sites": [["C", "2i", 0.002, 0.268, 0.1181], ["C", "2i", 0.0299, 0.7838, 0.7283], ["C", "2i", 0.1425, 0.297, 0.4084], ["C", "2i", 0.1469, 0.4361, 0.2024], ["C", "2i", 0.3057, 0.1743, 0.3911], ["C", "2i", 0.3269, 0.4128, 0.1361], ["C", "2i", 0.3834, 0.1209, 0.2244], ["C", "2i", 0.4622, 0.2961, 0.2046], ["H", "2i", 0.0569, 0.9356, 0.7627], ["H", "2i", 0.0489, 0.1499, 0.0172], ["H", "2i", 0.1213, 0.6896, 0.9455], ["H", "2i", 0.0909, 0.5657, 0.1935], ["H", "2i", 0.117, 0.3393, 0.5419], ["H", "2i", 0.1436, 0.7117, 0.6728], ["H", "2i", 0.2826, 0.0373, 0.1086], ["H", "2i", 0.3911, 0.5522, 0.164], ["H", "2i", 0.4146, 0.2436, 0.504], ["H", "2i", 0.4377, 0.7463, 0.8807], ["H", "2i", 0.4937, 0.0293, 0.2348], ["H", "2i", 0.4625, 0.6091, 0.6668], ["O", "2i", 0.1913, 0.4691, 0.3868], ["Br", "2i", 0.2397, 0.9383, 0.424], ["Br", "2i", 0.2741, 0.3035, 0.8739]], "relaxed_in": "r²SCAN+rVV10", "starting_structure": "a measured one from the Crystallography Open Database"}, "values": {"filled_shells": {"C 2p": {"electrons_per_atom": 2.9, "centre_eV": -4.49, "lower_mark_eV": -8.8, "upper_mark_eV": -1.7}, "H 1s": {"electrons_per_atom": 0.7, "centre_eV": -4.77, "lower_mark_eV": -9.7, "upper_mark_eV": -1.6}, "O 2p": {"electrons_per_atom": 4.4, "centre_eV": -3.16, "lower_mark_eV": -7.9, "upper_mark_eV": -0.1}, "Br 4p": {"electrons_per_atom": 5.1, "centre_eV": -1.36, "lower_mark_eV": -4.2, "upper_mark_eV": -0.4}}, "shares_within_0.3_eV_of_the_valence_band_top_percent": {"O 2p": 41, "Br 4p": 34, "C 2p": 18, "H 1s": 5, "the rest": 3}, "shares_within_0.3_eV_of_the_conduction_band_bottom_percent": {"C 2p": 40, "Br 4p": 29, "H 1s": 7, "O 2p": 2, "the rest": 22}, "shares_of_the_highest_filled_state_percent": {"O 2p": 41, "Br 4p": 33, "C 2p": 19, "H 1s": 4, "the rest": 3}, "shares_of_the_lowest_empty_state_percent": {"C 2p": 39, "Br 4p": 27, "H 1s": 9, "O 2p": 3, "the rest": 22}}, "ground_state": {"method": "r²SCAN+rVV10", "program": "our DFT code", "energy_above_hull_meV_per_atom": 128, "magnetic_order": "none"}, "notes_on_the_results": {"notes": ["The remaining notes are on the crystal's structure and ground state.", "Its volume ends 7% smaller than in the measured structure from which it began. The calculation leaves out thermal and zero-point expansion."]}, "run_times": {"this_property": ["Our DFT code, r²SCAN+rVV10 single point with density of states (46 atoms, 4×4×4 k-mesh, 8×8×8 k-mesh for the density of states): 99 s on 16 vCPUs (AMD EPYC)."]}}